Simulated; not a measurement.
{"series": "V on In's site in different crystals, at a charge of 0, as a scatterer of heat", "what_changes": "the host, in order of its own conductivity", "about": "These values are gathered from the members' own records, and the series may have further members that aren't given here. A pair of members is compared in the methods that have both. The methods disagree on it if two put it in opposite orders, each by more than any stated margin, and it's otherwise too close to tell if one is within that margin. Signs are counted likewise. A percentage is null where the mean size is within the margin. Agreement between methods doesn't show that they're right.", "quantities": [{"quantity": "the thermal resistivity that 1e20 defects per cm³ add at 300 K, in m K/kW", "methods_and_checks": ["Each value is from VASP's force constants in that method, our T-matrix for one defect, and phono3py's Boltzmann equation, with our own sum over the three lowest branches. HSE06 and PBEsol take part of their force constants from r²SCAN, so the three aren't independent. Scattering by free carriers is left out, and for dopants that give them the measured added resistivity is typically four times r²SCAN's. For other impurities r²SCAN's is typically off by a factor of 1.6, either way. Both missed our pass mark of 1.5. Defects nearly always lower the conductivity, so the tally of signs says little here."], "members": [{"member": "InAs", "r²SCAN": 12.3, "HSE06": 11.4, "PBEsol": 17.6}, {"member": "InP", "r²SCAN": 13.4, "HSE06": 12.6, "PBEsol": 16.3}], "agreement": {"all methods": {"on_each_member's_sign": {"agree": 2, "disagree": 0}, "on_each_pair's_order": {"agree": 0, "disagree": 1}}, "HSE06 against r²SCAN": {"on_each_member's_sign": {"agree": 2, "disagree": 0}, "on_each_pair's_order": {"agree": 1, "disagree": 0}, "mean_difference": -0.85, "mean_absolute_difference_as_percent_of_the_mean_size": 6.6, "mean_absolute_difference_in_changes_between_members_as_percent_of_their_mean_size": 9.1}, "PBEsol against r²SCAN": {"on_each_member's_sign": {"agree": 2, "disagree": 0}, "on_each_pair's_order": {"agree": 0, "disagree": 1}, "mean_difference": 4.1, "mean_absolute_difference_as_percent_of_the_mean_size": 31.9, "mean_absolute_difference_in_changes_between_members_as_percent_of_their_mean_size": 218.2}}}, {"quantity": "the fall in the conductivity, as a mean over directions, at 300 K with 1e20 defects per cm³, in per cent", "methods_and_checks": ["Each value is from VASP's force constants in that method, our T-matrix for one defect, and phono3py's Boltzmann equation, with our own sum over the three lowest branches. HSE06 and PBEsol take part of their force constants from r²SCAN, so the three aren't independent. Scattering by free carriers is left out, and for dopants that give them the measured added resistivity is typically four times r²SCAN's. For other impurities r²SCAN's is typically off by a factor of 1.6, either way. Both missed our pass mark of 1.5. Defects nearly always lower the conductivity, so the tally of signs says little here."], "members": [{"member": "InAs", "r²SCAN": 23.8, "HSE06": 24.5, "PBEsol": 27.5}, {"member": "InP", "r²SCAN": 46.0, "HSE06": 46.9, "PBEsol": 46.1}], "agreement": {"margin": 1.0, "all methods": {"on_each_member's_sign": {"agree": 2, "disagree": 0}, "on_each_pair's_order": {"agree": 1, "disagree": 0}}, "HSE06 against r²SCAN": {"on_each_member's_sign": {"agree": 2, "disagree": 0}, "on_each_pair's_order": {"agree": 1, "disagree": 0}, "mean_difference": 0.8, "mean_absolute_difference_as_percent_of_the_mean_size": 2.3, "mean_absolute_difference_in_changes_between_members_as_percent_of_their_mean_size": 0.9}, "PBEsol against r²SCAN": {"on_each_member's_sign": {"agree": 2, "disagree": 0}, "on_each_pair's_order": {"agree": 1, "disagree": 0}, "mean_difference": 1.9, "mean_absolute_difference_as_percent_of_the_mean_size": 5.4, "mean_absolute_difference_in_changes_between_members_as_percent_of_their_mean_size": 16.2}}}, {"quantity": "the guest's mean stiffness against being moved alone, as a change in per cent from that of the atom that it replaces", "methods_and_checks": ["Each value is from VASP's force constants in that method, our T-matrix for one defect, and phono3py's Boltzmann equation, with our own sum over the three lowest branches. HSE06 and PBEsol take part of their force constants from r²SCAN, so the three aren't independent. Scattering by free carriers is left out, and for dopants that give them the measured added resistivity is typically four times r²SCAN's. For other impurities r²SCAN's is typically off by a factor of 1.6, either way. Both missed our pass mark of 1.5."], "members": [{"member": "InAs", "r²SCAN": 24.0, "HSE06": 19.0, "PBEsol": 33.0}, {"member": "InP", "r²SCAN": 24.0, "HSE06": 19.0, "PBEsol": 33.0}], "agreement": {"margin": 2.0, "all methods": {"on_each_member's_sign": {"agree": 2, "disagree": 0}, "on_each_pair's_order": {"agree": 0, "disagree": 0, "too_close_to_tell": 1}}, "HSE06 against r²SCAN": {"on_each_member's_sign": {"agree": 2, "disagree": 0}, "on_each_pair's_order": {"agree": 0, "disagree": 0, "too_close_to_tell": 1}, "mean_difference": -5.0, "mean_absolute_difference_as_percent_of_the_mean_size": 20.8, "mean_absolute_difference_in_changes_between_members_as_percent_of_their_mean_size": null}, "PBEsol against r²SCAN": {"on_each_member's_sign": {"agree": 2, "disagree": 0}, "on_each_pair's_order": {"agree": 0, "disagree": 0, "too_close_to_tell": 1}, "mean_difference": 9.0, "mean_absolute_difference_as_percent_of_the_mean_size": 37.5, "mean_absolute_difference_in_changes_between_members_as_percent_of_their_mean_size": null}}}]}